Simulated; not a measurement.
{"reaction": "In(NMe2)(OiPr)2 → In(OiPr)2 + NMe2", "what": "Loss of NMe2 from (dimethylamido)diisopropoxoindium as a radical, in the gas", "ligands": {"NMe2": "dimethylamido", "OiPr": "isopropoxo"}, "about": "Each species is calculated as one uncharged molecule in vacuum, in its lowest form found, whatever its form in a real solid, liquid or vapour. Molecules are chosen to fill series, and some have never been made.", "series": ["Loss of NMe2 from M(NMe2)(OiPr)2 as a radical, in the gas", "Loss of X from In(OiPr)2X as a radical, in the gas", "Loss of NMe2 from In(NMe2)Z2 as a radical, in the gas", "Loss of NMe2 from In(NMe2)ₙ(OiPr)₃₋ₙ as a radical, in the gas"], "method": {"program": "The DFT code, in Gaussian basis sets, with all electrons and scalar relativity (X2C).", "structures": "Shapes, conformers and spins were searched with the learned potential OrbMol-v2. The lowest few of each spin were then relaxed in PBE0-D3(BJ), which also gave the harmonic vibrations. That used x2c-TZVPPall on C and H, and the energies' basis on other atoms.", "energies": "Single points on those structures, each with a search for lower electronic states, in x2c-TZVPPall (quadruple zeta from K on) with added diffuse functions, and with no counterpoise correction. Open shells are unrestricted, and so is a singlet where that lowers it. Each species has the spin that is lowest in ωB97M-V, which is the main method. ωB97M(2) is a double hybrid.", "CCSD(T)": "On restricted Hartree–Fock orbitals, in x2c-TZVPPall, plus MP2's change on going to x2c-QZVPPall with added diffuse functions. Hf to Hg instead have cc-pwCVTZ-PP and cc-pwCVQZ-PP, with core potentials. The valence is correlated, with any shells just under it, and the rest is frozen. It isn't extrapolated to a complete basis.", "thermal_terms": "An ideal gas at 1 bar, of rigid rotors with PBE0-D3(BJ)'s unscaled harmonic vibrations. The entropy of modes under about 100 cm⁻¹ is damped by Grimme's formula. Only one conformer counts, so entropies and free energies of floppy molecules are rough. All the methods share these terms, and the spin–orbit shift.", "charges_and_bond_orders": "Intrinsic charges and spin populations come from the DFT code's own form of intrinsic atomic orbitals, and bond orders are Wiberg–Mayer indices in similar orbitals.", "spin_orbit_coupling": "Its shift is that of self-consistent two-component PBE0, in a triple-zeta basis with spin–orbit core potentials on heavy atoms. A light degenerate radical has its first-order lowering instead, and a free F, Cl or Br atom has its hydride's shift plus that lowering (an atom's from the DFT code's built-in PBE atom)."}, "check_against_measurements": "This reaction counts as unchecked, as the check had too few cases like it. On 36 measured main-group bond enthalpies (nearly all to H, halogens or alkyls, and none of them to Ga or In), ωB97M-V is off by a mean of 10 kJ/mol (3.1%), and passes the marks that were set beforehand.", "check_of_the_search": "Of 139 random reactions that were searched again, with 2.5 times the effort and other random starts, 0 of 263 species and 2 of 32 saddles came out over 4 kJ/mol lower. The largest fall in a barrier was 41 kJ/mol (13%). The reaction enthalpies moved by a mean of 0.1 kJ/mol (0.04%). That leaves out 1 whose repeat hadn't ended.", "products_less_reactants": {"enthalpy_at_298_K_kJ_per_mol": {"ωB97M-V": 226.7, "PBE0-D3(BJ)": 205.0, "r²SCAN-D4": 187.8, "ωB97M(2)": 233.6, "CCSD(T)": 234.2}, "agreement": "The 5 values agree on its sign. They span 46 kJ/mol, or 20% of ωB97M-V's.", "its_parts_kJ_per_mol": {"ωB97M-V electronic energy": 239.3, "spin–orbit shift": 0.1, "PBE0-D3(BJ) zero-point energy": -13.9, "heating to 298 K": 1.2}, "PBE0-D3(BJ)_entropy_at_298_K_J_per_mol_K": 185, "ωB97M-V_Gibbs_energy_at_1_bar_kJ_per_mol": {"298 K": 172, "500 K": 133, "700 K": 94}, "D3(BJ)_dispersion's_part_of_PBE0's_value_kJ_per_mol": 16.1}, "the_broken_bond_in_PBE0-D3(BJ)": {"ligand": "NMe2", "distances_Å": {"In–N": 2.001}, "bond_order": 0.91, "relaxed_force_constant_N_per_m": 293, "ligand's_intrinsic_charge_e": -0.31, "ligand's_Bader_charge_e": -0.5, "electronic_energy_to_part_the_unrelaxed_fragments_kJ_per_mol": 223, "their_relaxation_afterwards_kJ_per_mol": {"the rest": -6, "the ligand": -1}}, "ceilings_on_the_rate": {"method": "A rough ceiling, as no path was searched: the equilibrium constant, times the rate at which the two products would rejoin if every collision of hard spheres 5 Å across did so, and at most kT/h. A barrier to rejoining, a change of spin or the need to line up makes the real rate lower, perhaps by powers of ten. It's the forward rate alone, in the high-pressure limit, so a small molecule at a reactor's pressure can be far slower, and a surface far faster. The rates aren't checked against measurements, and an error of 10 kJ/mol changes one 8-fold at 300 °C. The methods share their entropies, whose error can be tenfold too, and isn't in the spread.", "200 °C": {"log10_of_the_rate_per_s": {"ωB97M-V": -5.4, "PBE0-D3(BJ)": -3.0, "r²SCAN-D4": -1.1, "ωB97M(2)": -6.2, "CCSD(T)": -6.3}, "spread_across_methods_in_powers_of_ten": 5.1, "in_ωB97M-V": {"set_by": "the products' parting", "ΔH_kJ_per_mol": 225, "log10_of_the_prefactor_of_exp(−ΔH/RT)_per_s": 19.4}}, "300 °C": {"log10_of_the_rate_per_s": {"ωB97M-V": -1.1, "PBE0-D3(BJ)": 0.9, "r²SCAN-D4": 2.5, "ωB97M(2)": -1.7, "CCSD(T)": -1.7}, "spread_across_methods_in_powers_of_ten": 4.2, "in_ωB97M-V": {"set_by": "the products' parting", "ΔH_kJ_per_mol": 224, "log10_of_the_prefactor_of_exp(−ΔH/RT)_per_s": 19.4}}, "400 °C": {"log10_of_the_rate_per_s": {"ωB97M-V": 2.0, "PBE0-D3(BJ)": 3.7, "r²SCAN-D4": 5.0, "ωB97M(2)": 1.5, "CCSD(T)": 1.4}, "spread_across_methods_in_powers_of_ten": 3.6, "in_ωB97M-V": {"set_by": "the products' parting", "ΔH_kJ_per_mol": 223, "log10_of_the_prefactor_of_exp(−ΔH/RT)_per_s": 19.3}}}, "species": [{"species": "In(NMe2)(OiPr)2", "name": "(dimethylamido)diisopropoxoindium", "formula": "C8H20InNO2", "spin": "singlet", "starts_relaxed": {"by the learned potential": 56, "by DFT, until clearly higher": 2}, "in_PBE0-D3(BJ)": {"bonds_to_the_centre": [{"ligand": "NMe2", "count": 1, "distances_Å": {"In–N": 2.001}, "bond_order": 0.91, "relaxed_force_constant_N_per_m": 293, "ligand's_intrinsic_charge_e": -0.31}, {"ligand": "OiPr", "count": 2, "distances_Å": {"In–O": 1.986}, "bond_order": 0.79, "relaxed_force_constant_N_per_m": 282, "ligand's_intrinsic_charge_e": -0.44}], "angles_degrees": {"N–In–O": [111, 134], "O–In–O": [115]}, "centre's_charge_e": {"intrinsic": 1.19, "Bader": 1.74}, "dipole_moment_D": 1.95, "highest_filled_level_eV": -6.09, "orbital_gap_eV": 4.98, "zero_point_energy_kJ_per_mol": 726.0, "entropy_at_298_K_J_per_mol_K": 567, "strongest_harmonic_infrared_bands_[cm⁻¹,km/mol]": [[1003, 269], [1194, 185], [2966, 266], [2994, 160], [3107, 149]], "atoms_Å": "In 0.000 0.000 0.000; C 1.362 -1.394 -2.253; N 0.095 -0.875 -1.797; C -0.943 -0.978 -2.783; H 1.284 -2.459 -2.517; H 2.126 -1.297 -1.481; H 1.719 -0.864 -3.149; H -1.891 -0.586 -2.414; H -0.693 -0.422 -3.700; H -1.114 -2.024 -3.077; C 1.741 1.955 2.221; C 1.968 0.454 2.201; C 1.115 -0.252 3.241; O 1.761 -0.082 0.915; H 1.995 2.384 3.193; H 2.355 2.440 1.460; H 0.688 2.180 2.023; H 3.025 0.261 2.432; H 1.287 -1.329 3.203; H 1.347 0.098 4.249; H 0.054 -0.056 3.055; C -2.815 1.908 -0.659; C -2.765 1.025 0.575; C -3.436 -0.317 0.346; O -1.449 0.871 1.047; H -2.286 1.433 -1.494; H -2.338 2.868 -0.457; H -3.842 2.091 -0.982; H -3.305 1.541 1.381; H -2.927 -0.870 -0.452; H -4.481 -0.199 0.051; H -3.398 -0.919 1.255"}}, {"species": "In(OiPr)2", "name": "diisopropoxoindium", "formula": "C6H14InO2", "spin": "doublet", "⟨S²⟩_in_ωB97M-V": 0.759, "starts_relaxed": {"by the learned potential": 48, "by DFT, until clearly higher": 3}, "in_PBE0-D3(BJ)": {"bonds_to_the_centre": [{"ligand": "OiPr", "count": 2, "distances_Å": {"In–O": 2.019}, "bond_order": 0.83, "relaxed_force_constant_N_per_m": 216, "ligand's_intrinsic_charge_e": -0.39}], "angles_degrees": {"O–In–O": [107]}, "centre's_charge_e": {"intrinsic": 0.79, "Bader": 1.15}, "centre's_intrinsic_spin_population": 0.57, "dipole_moment_D": 2.36, "highest_filled_level_eV": -6.0, "orbital_gap_eV": 2.63, "zero_point_energy_kJ_per_mol": 509.4, "entropy_at_298_K_J_per_mol_K": 473, "strongest_harmonic_infrared_bands_[cm⁻¹,km/mol]": [[1002, 108], [1194, 245], [1331, 140], [3104, 172], [3132, 84]], "atoms_Å": "In 0.000 0.000 0.000; C -1.123 -1.327 -3.077; C -1.347 -2.087 -1.781; C -0.287 -3.153 -1.565; O -1.452 -1.226 -0.683; H -1.886 -0.558 -3.204; H -0.141 -0.840 -3.061; H -1.152 -1.993 -3.942; H -2.323 -2.591 -1.850; H 0.707 -2.692 -1.528; H -0.460 -3.675 -0.623; H -0.286 -3.886 -2.374; C 1.144 1.322 3.071; C -0.063 1.924 2.374; C 0.311 3.154 1.565; O -0.746 0.978 1.601; H 0.854 0.434 3.634; H 1.898 1.031 2.330; H 1.608 2.034 3.758; H -0.779 2.236 3.150; H -0.568 3.561 1.063; H 0.743 3.933 2.196; H 1.052 2.889 0.802"}}, {"species": "NMe2", "name": "dimethylaminyl radical", "formula": "C2H6N", "smiles": "C[N]C", "spin": "doublet", "⟨S²⟩_in_ωB97M-V": 0.754}], "run_times": ["search over shapes, conformers and spins, with the learned potential OrbMol-v2, 3 runs (9 to 32 atoms): 11 to 615 s each on 4 vCPUs (AMD EPYC).", "PBE0-D3(BJ) relaxations and vibrations, in the DFT code (32 atoms): 397 s on 16 vCPUs (AMD EPYC).", "single points in four functionals, with PBE0's charges and bond orders, in the DFT code (32 atoms): 237 s on 16 vCPUs (AMD EPYC).", "PBE0-D3(BJ) relaxations and vibrations, in the DFT code (23 atoms): 492 s on 8 vCPUs (AMD EPYC).", "single points in four functionals, with PBE0's charges and bond orders, in the DFT code (23 atoms): 133 s on 8 vCPUs (AMD EPYC).", "PBE0-D3(BJ) relaxations and vibrations, in the DFT code (9 atoms): 16 s on 4 vCPUs (AMD EPYC).", "single points in four functionals, with PBE0's charges and bond orders, in the DFT code (9 atoms): 31 s on 4 vCPUs (AMD EPYC).", "PBE0 single points without and with spin–orbit coupling, in the DFT code (32 atoms): 24 s on 16 vCPUs (AMD EPYC).", "CCSD(T) in a triple-zeta basis, and MP2 in a quadruple-zeta one, in the DFT code, 2 runs (23 to 32 atoms): 46 to 57 s each on one H200.", "PBE0 single points without and with spin–orbit coupling, in the DFT code (23 atoms): 97 s on 8 vCPUs (AMD EPYC).", "PBE0 single points without and with spin–orbit coupling, in the DFT code (9 atoms): 23 s on 4 vCPUs (AMD EPYC).", "CCSD(T) in a triple-zeta basis, and MP2 in a quadruple-zeta one, in the DFT code (9 atoms): 28 s on 8 vCPUs (AMD EPYC).", "PBE0-D3(BJ) single points of the two unrelaxed fragments, in the DFT code (23 atoms): 12 s on 8 vCPUs (AMD EPYC)."]}